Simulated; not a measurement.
{"formula": "C8H17N3O4S2", "space_group": "P2_1", "property": "band gap", "method": {"name": "HSE06, without phonons or spin–orbit coupling, but for the values that name the coupling", "program": "dft", "known_error": "In our tests on crystals of molecules or rare-gas atoms, HSE06's gap was 2 to 4.6 eV narrower than our G₀W₀'s and 3.8 narrower than one measured band gap, though 0.3 above one edge of absorption."}, "notes": ["Coordinates of k are in the reciprocal axes of the conventional cell."], "values": {"band_gap_eV": 6.26, "gap_type": "direct", "valence_top_at": "zone-boundary point k = (0.5, 0, −0.5)", "conduction_bottom_at": "zone-boundary point k = (0.5, 0, −0.5)", "least_direct_gap_eV": 6.26, "band_gap_with_spin_orbit_eV": 6.26}, "structure": {"cell": {"a": 5.944, "b": 13.812, "c": 7.747, "beta": 106.34}, "sites": [["C", "2a", 0.0695, 0, 0.2561], ["C", "2a", 0.0895, 0.4592, 0.6398], ["C", "2a", 0.0996, 0.1989, 0.8953], ["C", "2a", 0.124, 0.3997, 0.1946], ["C", "2a", 0.1695, 0.4519, 0.059], ["C", "2a", 0.1962, 0.9015, 0.0328], ["C", "2a", 0.237, 0.8185, 0.7617], ["C", "2a", 0.4034, 0.6328, 0.4824], ["H", "2a", -0.0241, 0.1501, 0.9311], ["H", "2a", 0.0414, 0.0776, 0.2324], ["H", "2a", 0.0197, 0.2322, 0.7652], ["H", "2a", 0.0449, 0.494, 0.5082], ["H", "2a", 0.0641, 0.3813, 0.6202], ["H", "2a", 0.1185, 0.7714, 0.6658], ["H", "2a", 0.1596, 0.2542, 0.9982], ["H", "2a", 0.2529, 0.9884, 0.3281], ["H", "2a", 0.2333, 0.3806, 0.3265], ["H", "2a", 0.2735, 0.4739, 0.7081], ["H", "2a", 0.2146, 0.6375, 0.4232], ["H", "2a", 0.3115, 0.8718, 0.6899], ["H", "2a", 0.3255, 0.4886, 0.0492], ["H", "2a", 0.37, 0.8865, 0.1171], ["H", "2a", 0.3738, 0.776, 0.8529], ["H", "2a", 0.4481, 0.6405, 0.6283], ["H", "2a", 0.4706, 0.5647, 0.4458], ["O", "2a", 0.2098, 0.2228, 0.5049], ["O", "2a", 0.2717, 0.0519, 0.7611], ["O", "2a", 0.424, 0.8173, 0.4168], ["O", "2a", 0.477, 0.1072, 0.0663], ["N", "2a", 0.0335, 0.9523, 0.0811], ["N", "2a", 0.1045, 0.8686, 0.8665], ["N", "2a", 0.4913, 0.7088, 0.1861], ["S", "2a", 0.3497, 0.1331, 0.8826], ["S", "2a", 0.4575, 0.2275, 0.6024]], "relaxed_in": "r²SCAN+rVV10", "starting_structure": "a measured one from the Crystallography Open Database"}, "ground_state": {"method": "r²SCAN+rVV10", "program": "dft", "energy_above_hull_meV_per_atom": 205, "band_gap_eV": 5.11, "magnetic_order": "none"}, "notes_on_the_results": {"notes": ["Spin–orbit coupling doesn't change the gap in r²SCAN on this structure, and so is taken not to change HSE06's.", "The remaining notes are on the crystal's structure and ground state.", "Its volume ends 5% smaller than in the measured structure from which it began. The calculation leaves out thermal and zero-point expansion."]}, "run_times": {"this_property": ["HSE06 single point with band energies (68 atoms, 12 k-points, bands at 6 k-points): 38 s on 32 vCPUs (Intel Xeon).", "r²SCAN single point, 2 runs (68 atoms): 17 s (20 k-points) and 49 s (72 k-points) on 16 vCPUs (Intel Xeon).", "r²SCAN single point with band energies, 2 runs (68 atoms, 20 k-points): 26 s (bands at 18 k-points) and 51 s (bands at 48 k-points) on 16 vCPUs (Intel Xeon).", "r²SCAN+SOC single point with band energies (68 atoms, 20 k-points, with a search for the band edges over many further k-points): 5.1 min on 16 vCPUs (Intel Xeon).", "Together these used 2.3 vCPU-hours.", "Of these, the runs added for a study of the band edges with spin–orbit coupling (methods run: r²SCAN, r²SCAN+SOC) used 2.0 vCPU-hours.", "A calculation may also rest on runs that weren't added for it."]}}